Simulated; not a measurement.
{"formula": "Sr6Bi2Ga12O27", "space_group": "R3", "property": "electric field gradients and quadrupole couplings", "method": {"name": "r²SCAN", "program": "dft", "known_error": "In our tests on 74 crystals, 83 quadrupole couplings of various elements lay typically 10% from the measured ones, and within 25% four times in five, though small ones can be far off."}, "notes": ["The gradients are for atoms at rest. Vzz is the tensor's principal value of largest size. A coupling is the size of eQVzz/h, for the isotope's tabulated quadrupole moment Q (Stone, IAEA, INDC(NDS)-0833, 2021, and for Bi arXiv:2503.19488). A site's number counts its element's sites in the structure's order. The gradients are calculated with harder PAW data than usual, which can change the gradients at elements other than Bi by about a tenth.", "Spin–orbit coupling is left out, which can move the gradients at and beside Bi. In our tests it moved some heavy elements' by next to nothing, and Bi's in Bi₂Se₃ by over half.", "The remaining notes are on the crystal's structure and ground state.", "With spin–orbit coupling a gap in r²SCAN is usually too narrow, so it needn't be nearer the real one than the gap without."], "caution": "Some of these results are doubtful; see the notes after them.", "values": {"sites": {"Sr1": {"Vzz_1e21_V_per_m2": -4.45, "asymmetry": 0.54, "isotope": "87Sr", "quadrupole_coupling_size_MHz": 32.8, "highest_NQR_line_MHz": 5.34}, "Sr2": {"Vzz_1e21_V_per_m2": 3.62, "asymmetry": 0.42, "isotope": "87Sr", "quadrupole_coupling_size_MHz": 26.7, "highest_NQR_line_MHz": 4.38}, "Bi1": {"Vzz_1e21_V_per_m2": -60.9, "asymmetry": 0.0, "Vzz_axis": "along c", "isotope": "209Bi", "quadrupole_coupling_size_MHz": 621, "highest_NQR_line_MHz": 104}, "Bi2": {"Vzz_1e21_V_per_m2": -65.3, "asymmetry": 0.0, "Vzz_axis": "along c", "isotope": "209Bi", "quadrupole_coupling_size_MHz": 666, "highest_NQR_line_MHz": 111}, "Ga1": {"Vzz_1e21_V_per_m2": 4.32, "asymmetry": 0.65, "isotope": "69Ga", "quadrupole_coupling_size_MHz": 17.9, "highest_NQR_line_MHz": 9.53}, "Ga2": {"Vzz_1e21_V_per_m2": 4.14, "asymmetry": 0.83, "isotope": "69Ga", "quadrupole_coupling_size_MHz": 17.1, "highest_NQR_line_MHz": 9.48}, "Ga3": {"Vzz_1e21_V_per_m2": 2.46, "asymmetry": 0.91, "isotope": "69Ga", "quadrupole_coupling_size_MHz": 10.2, "highest_NQR_line_MHz": 5.74}, "Ga4": {"Vzz_1e21_V_per_m2": 2.96, "asymmetry": 0.64, "isotope": "69Ga", "quadrupole_coupling_size_MHz": 12.3, "highest_NQR_line_MHz": 6.53}, "O1": {"Vzz_1e21_V_per_m2": -5.91, "asymmetry": 0.73, "isotope": "17O", "quadrupole_coupling_size_MHz": 3.66, "highest_NQR_line_MHz": 1.01}, "O2": {"Vzz_1e21_V_per_m2": -6.37, "asymmetry": 0.94, "isotope": "17O", "quadrupole_coupling_size_MHz": 3.94, "highest_NQR_line_MHz": 1.05}, "O3": {"Vzz_1e21_V_per_m2": 6.3, "asymmetry": 0.83, "isotope": "17O", "quadrupole_coupling_size_MHz": 3.9, "highest_NQR_line_MHz": 1.06}, "O4": {"Vzz_1e21_V_per_m2": 6.23, "asymmetry": 0.9, "isotope": "17O", "quadrupole_coupling_size_MHz": 3.86, "highest_NQR_line_MHz": 1.04}, "O5": {"Vzz_1e21_V_per_m2": 6.26, "asymmetry": 0.92, "isotope": "17O", "quadrupole_coupling_size_MHz": 3.87, "highest_NQR_line_MHz": 1.04}, "O6": {"Vzz_1e21_V_per_m2": 6.44, "asymmetry": 0.86, "isotope": "17O", "quadrupole_coupling_size_MHz": 3.99, "highest_NQR_line_MHz": 1.08}, "O7": {"Vzz_1e21_V_per_m2": 6.3, "asymmetry": 0.93, "isotope": "17O", "quadrupole_coupling_size_MHz": 3.9, "highest_NQR_line_MHz": 1.04}, "O8": {"Vzz_1e21_V_per_m2": 5.93, "asymmetry": 0.93, "isotope": "17O", "quadrupole_coupling_size_MHz": 3.67, "highest_NQR_line_MHz": 0.981}, "O9": {"Vzz_1e21_V_per_m2": 6.77, "asymmetry": 0.57, "isotope": "17O", "quadrupole_coupling_size_MHz": 4.19, "highest_NQR_line_MHz": 1.19}}}, "structure": {"cell": {"a": 18.149, "c": 7.254}, "sites": [["Sr", "9b", 0.0837, 0.5226, 0], ["Sr", "9b", 0.1943, 0.7768, 0.816], ["Bi", "3a", 0, 0, 0.0135], ["Bi", "3a", 0, 0, 0.4271], ["Ga", "9b", 0.0218, 0.2821, 0.9594], ["Ga", "9b", 0.072, 0.6874, 0.1804], ["Ga", "9b", 0.0751, 0.875, 0.7829], ["Ga", "9b", 0.1948, 0.0745, 0.7008], ["O", "9b", 0, 0.088, 0.2238], ["O", "9b", 0.0152, 0.7395, 0.2696], ["O", "9b", 0.0329, 0.1494, 0.6213], ["O", "9b", 0.0494, 0.5909, 0.3052], ["O", "9b", 0.0685, 0.3901, 0.8704], ["O", "9b", 0.0741, 0.5172, 0.6346], ["O", "9b", 0.1278, 0.3862, 0.5053], ["O", "9b", 0.1498, 0.1196, 0.8705], ["O", "9b", 0.187, 0.7656, 0.1739]], "relaxed_in": "r²SCAN", "starting_structure": "a guess, made by putting other elements into another crystal's structure, and relaxing or resizing it with learned potentials"}, "ground_state": {"method": "r²SCAN", "program": "dft", "energy_above_hull_meV_per_atom": 0, "magnetic_order": "none"}, "notes_on_the_results": {"notes": ["By Löwdin's projections, Bi1's p orbital along the axis of Vzz holds 0.67 electrons, and the two across it 0.51 each on average; Bi2's p orbital along the axis of Vzz holds 0.69 electrons, and the two across it 0.51 each on average. These counts move charge from anions to cations, so they compare only between sites with like neighbours, and to about 0.03 electron. In our tests an imbalance of under 0.2 electron followed the gradient poorly.", "Where the asymmetry is near 1, Vzz's sign and axis say little.", "The remaining notes are on the crystal's structure and ground state.", "The ground state's band edges weren't searched for again with spin–orbit coupling, so its gap with that may be too wide.", "Without spin–orbit coupling, a wide gap in r²SCAN of an oxide of Bi is typically within about 10% of the measured edge of absorption."]}, "run_times": {"this_property": ["r²SCAN single point with electric field gradients (47 atoms, 56 k-points, 800 eV cutoff): 2.1 min on 16 vCPUs (AMD EPYC).", "r²SCAN single point (47 atoms, 56 k-points): 40 s on 16 vCPUs (AMD EPYC).", "Together these used 44 vCPU-minutes."]}}